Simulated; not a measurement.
{"material": "amorphous SiO₂/largely crystalline HfO₂ with an oxide layer of 75% V and 25% La", "family": "dipole layers between amorphous silica and largely crystalline hafnia", "design": {"dopant": "La", "codopant": "V", "share": 75}, "added_cations_1e14_per_cm2": {"La": 1.81, "V": 5.44}, "method": "Learned potentials made this structure. NEP89 quenched the two films, and PET-MAD relaxed them, and then, with every mass set to 25 u, melted the middle of the stack at 5000 K, held it at 3200 K for 4.5 ps, cooled it to 1400 K in 9 ps and then to 100 K, and relaxed it. r²SCAN at 500 eV (PAW, Γ point, dipole correction) then relaxed it for up to 12 steps, towards 0.12 eV/Å. Atoms tagged 0 stayed where the potentials put them, and those tagged 2 moved as one body. The undoped stacks' and crystalline oxides' values were calculated beforehand in the DFT code, with the same PAW files. A threshold shift is the vacuum step of a blank, which is the same stack with a layer of HfO₂, less this stack's.", "check_against_measurements": "This method missed its check: for six elements, differences between mean shifts were 0.32 V off, where 0.25 was allowed and predicting no change gives 0.44. That supports a large change's direction, and not its size. The other quantities are unchecked. No measured shift was compared for V.", "limits": "There is no silicon channel, gate metal or fixed charge, and the layer was put at the interface by hand. The potentials have no explicit long-range electrostatics. PET-MAD's energies favour large dipoles more than r²SCAN's do, so it probably exaggerates differences between layers. The slab's free faces can set its gap. The melt's height is fixed by an assumed volume for each oxide, which the added thickness mostly repeats.", "note": "This is one small glass. Its step scatters from glass to glass by 0.6 to 1.2 V, depending on the layer, so only the mean of many is a prediction. A state's shares are as the DFT code divides it among the atoms, and another division would give other shares.", "zero_of_the_shifts": "The blank only adds HfO₂ to HfO₂, which should shift nothing, yet its vacuum step lies 0.26 ± 0.05 V from that of the stack with no layer, for an unknown cause. So the zero of these shifts is unsure by about that much, and those from the blank were mostly more negative than the measured ones.", "threshold_shift_of_all_cells_V": {"mean": -0.343, "standard_error": 0.073, "cells": 127, "mean_from_the_stack_with_no_layer": -0.077}, "r2SCAN": {"vacuum_step_hafnia_less_silica_eV": -1.136, "slab_gap_eV": 1.771, "highest_filled_state_shares": {"O": 0.94, "Si": 0.0, "Hf": 0.05, "V": 0.0, "La": 0.0}, "lowest_empty_state_shares": {"O": 0.22, "Si": 0.0, "Hf": 0.02, "V": 0.75, "La": 0.0}, "threshold_shift_V": 0.046, "largest_force_left_eV_per_angstrom": 0.158, "dopants": {"La": {"effective_coordination_number": 3.89, "oxygen_bond_angstrom": 2.366, "share_of_its_oxygens_on_Si": 0.4, "share_of_its_oxygens_on_Hf": 0.1}, "V": {"effective_coordination_number": 3.94, "oxygen_bond_angstrom": 1.722, "share_of_its_oxygens_on_Si": 0.13, "share_of_its_oxygens_on_Hf": 0.57}}, "Si_O_Si_bridges": 42, "oxygens_on_one_Si": 12, "O_O_bonds": 0}, "structure_from_the_learned_potentials": {"cell_angstrom": [10.5, 10.5, 30.0], "elements": "O O O Si O O Si Si O O O O O O Si O O Si Si O O O Si O O Si Si Si Si O O O Si Si O O O O O O O O O Si O Si O O O O O O Si Si Si O Si O Si O Si O O Si O Si Si O O O O O O O Hf Hf O O O Hf O O O Hf O Hf Hf O O O O Hf O Hf O O Hf O Hf O Hf O O Hf O Hf O O O O O O Hf O O O O Hf Hf Hf O O O O O Hf O Hf O O O Hf Hf Hf O O Hf O Hf O O O O O O O O O V V O O La La O O V O V O V O O O V O O O O O", "tags": "01010100010011000111100111110000001010000111001100110011100000001111001121211112211112222111111121111222212212222111221122211112121121122122112111111111111111111111111111", "positions_angstrom": [[1.491, 1.993, 8.894], [0.229, 4.129, 12.391], [9.067, 2.102, 5.389], [6.288, 6.322, 10.602], [9.126, 8.83, 7.546], [9.752, 7.342, 16.826], [10.117, 4.784, 8.27], [3.852, 3.66, 6.558], [1.049, 8.034, 7.613], [5.875, 7.815, 9.944], [8.272, 7.332, 5.546], [5.706, 0.946, 8.116], [7.057, 2.328, 9.627], [0.175, 10.16, 9.2], [5.2, 6.271, 7.172], [8.322, 10.027, 5.351], [3.523, 3.583, 8.118], [0.923, 0.882, 9.937], [1.74, 7.497, 19.811], [8.119, 8.183, 18.954], [8.907, 8.972, 11.594], [2.605, 4.09, 5.645], [10.39, 8.672, 8.549], [4.342, 2.606, 10.172], [7.865, 6.562, 10.952], [5.912, 3.19, 10.442], [7.488, 9.781, 11.732], [0.501, 3.59, 10.872], [1.323, 4.971, 6.02], [8.034, 4.657, 5.742], [4.728, 7.453, 6.166], [4.507, 6.543, 8.62], [7.152, 0.854, 8.867], [3.943, 8.838, 6.462], [3.466, 8.545, 10.552], [4.949, 4.838, 6.468], [10.132, 4.516, 9.859], [9.481, 3.463, 7.566], [6.614, 1.457, 5.67], [8.233, 0.871, 7.648], [0.058, 4.29, 5.28], [7.234, 10.266, 10.108], [2.142, 0.344, 10.814], [4.342, 8.039, 9.297], [1.112, 4.947, 7.648], [1.286, 8.006, 6.0], [0.046, 1.967, 10.94], [2.075, 3.781, 10.533], [4.82, 10.1, 6.035], [6.773, 6.34, 7.433], [6.1, 2.984, 12.019], [10.074, 7.627, 9.744], [9.26, 3.594, 5.949], [5.319, 1.043, 6.525], [2.912, 2.911, 9.425], [5.184, 6.212, 11.821], [3.131, 9.785, 11.59], [9.29, 6.03, 7.631], [9.034, 8.709, 5.922], [0.013, 8.662, 5.272], [8.076, 6.075, 6.549], [2.578, 8.879, 5.612], [1.52, 6.485, 5.523], [8.101, 0.973, 6.025], [4.375, 0.103, 12.159], [0.641, 5.671, 12.973], [9.226, 7.454, 11.129], [7.048, 5.958, 14.671], [3.565, 8.89, 8.041], [4.25, 2.17, 6.129], [2.201, 9.111, 12.733], [7.599, 0.622, 12.653], [6.851, 5.464, 24.021], [0.046, 10.4, 14.077], [4.139, 5.701, 24.121], [4.543, 9.299, 20.326], [5.396, 4.137, 16.021], [3.326, 9.665, 21.962], [10.016, 3.12, 19.394], [4.256, 1.798, 24.161], [8.163, 0.349, 24.163], [3.022, 3.279, 16.009], [5.016, 5.596, 18.171], [8.915, 7.07, 20.437], [3.062, 4.271, 18.455], [6.92, 7.391, 23.335], [1.357, 3.657, 22.552], [5.217, 7.414, 24.554], [10.437, 3.581, 24.14], [1.033, 0.378, 20.537], [0.734, 4.476, 17.031], [5.612, 1.726, 19.373], [4.369, 7.075, 14.184], [9.494, 1.39, 20.251], [8.283, 1.333, 21.811], [0.798, 9.596, 17.527], [9.513, 9.171, 23.956], [2.192, 4.129, 20.722], [4.088, 5.251, 20.148], [7.622, 3.944, 21.131], [9.356, 9.159, 17.576], [7.979, 8.149, 24.728], [8.266, 6.274, 22.19], [9.129, 5.201, 23.715], [5.646, 2.048, 22.728], [1.866, 0.164, 18.783], [2.67, 2.208, 23.079], [4.849, 5.488, 22.306], [3.803, 0.587, 19.344], [2.285, 5.114, 23.558], [2.934, 0.09, 24.32], [8.438, 9.105, 22.246], [6.341, 3.97, 22.573], [2.645, 0.271, 14.857], [0.451, 2.401, 15.228], [1.559, 6.509, 18.532], [10.212, 6.861, 24.201], [4.128, 9.028, 23.79], [6.142, 7.836, 14.446], [0.932, 6.614, 16.257], [4.586, 3.748, 24.635], [5.447, 0.109, 24.281], [7.974, 3.388, 23.619], [5.689, 1.057, 17.355], [2.526, 6.675, 20.997], [8.151, 4.172, 19.241], [5.995, 0.268, 20.666], [9.34, 1.893, 23.498], [10.166, 6.705, 12.208], [0.161, 0.443, 24.108], [7.562, 2.185, 19.166], [6.284, 7.257, 18.411], [6.783, 0.208, 22.655], [0.996, 4.481, 19.097], [9.351, 10.441, 19.079], [2.832, 7.441, 24.016], [1.642, 0.312, 22.587], [6.454, 7.868, 16.471], [1.249, 6.918, 22.809], [5.754, 8.862, 22.387], [0.225, 2.023, 22.0], [0.067, 5.274, 22.171], [0.791, 8.887, 22.924], [5.554, 9.208, 18.389], [6.159, 4.786, 9.995], [5.612, 9.865, 15.173], [6.626, 8.731, 12.687], [2.648, 8.783, 19.414], [3.915, 5.873, 12.986], [1.594, 9.662, 14.311], [7.652, 3.149, 14.737], [9.768, 5.54, 19.475], [5.352, 1.574, 13.529], [9.433, 1.792, 13.503], [7.892, 10.165, 16.589], [0.467, 5.658, 14.554], [6.193, 10.011, 16.797], [7.269, 5.974, 19.635], [3.934, 4.729, 16.956], [3.094, 5.945, 16.284], [7.062, 4.486, 15.605], [5.102, 3.517, 20.241], [1.566, 8.201, 15.278], [4.946, 7.298, 20.039], [1.411, 2.943, 16.446], [7.772, 4.612, 17.164], [4.128, 4.394, 13.544], [0.316, 7.802, 20.534], [1.462, 1.967, 17.878], [2.189, 6.004, 12.548]]}, "structure_after_r2SCAN": {"cell_angstrom": [10.5, 10.5, 30.0], "elements": "O O O Si O O Si Si O O O O O O Si O O Si Si O O O Si O O Si Si Si Si O O O Si Si O O O O O O O O O Si O Si O O O O O O Si Si Si O Si O Si O Si O O Si O Si Si O O O O O O O Hf Hf O O O Hf O O O Hf O Hf Hf O O O O Hf O Hf O O Hf O Hf O Hf O O Hf O Hf O O O O O O Hf O O O O Hf Hf Hf O O O O O Hf O Hf O O O Hf Hf Hf O O Hf O Hf O O O O O O O O O V V O O La La O O V O V O V O O O V O O O O O", "tags": "01010100010011000111100111110000001010000111001100110011100000001111001121211112211112222111111121111222212212222111221122211112121121122122112111111111111111111111111111", "positions_angstrom": [[1.491, 1.993, 8.894], [0.3, 4.173, 12.355], [9.067, 2.102, 5.389], [6.301, 6.326, 10.4], [9.126, 8.83, 7.546], [10.089, 7.725, 16.477], [10.117, 4.784, 8.27], [3.852, 3.66, 6.558], [1.049, 8.034, 7.613], [5.941, 7.866, 9.78], [8.272, 7.332, 5.546], [5.706, 0.946, 8.116], [7.067, 2.303, 9.654], [0.148, 10.164, 9.199], [5.2, 6.271, 7.172], [8.322, 10.027, 5.351], [3.523, 3.583, 8.118], [0.912, 0.882, 9.92], [1.941, 7.753, 19.394], [8.325, 8.396, 18.417], [8.937, 8.968, 11.529], [2.605, 4.09, 5.645], [10.39, 8.672, 8.549], [4.356, 2.573, 10.152], [7.858, 6.563, 10.801], [5.918, 3.192, 10.429], [7.556, 9.844, 11.619], [0.532, 3.584, 10.855], [1.323, 4.971, 6.02], [8.034, 4.657, 5.742], [4.728, 7.453, 6.166], [4.507, 6.543, 8.62], [7.152, 0.854, 8.867], [3.943, 8.838, 6.462], [3.542, 8.567, 10.563], [4.949, 4.838, 6.468], [10.15, 4.507, 9.854], [9.481, 3.463, 7.566], [6.614, 1.457, 5.67], [8.233, 0.871, 7.648], [0.058, 4.29, 5.28], [7.28, 10.235, 10.021], [2.159, 0.343, 10.744], [4.369, 8.063, 9.272], [1.112, 4.947, 7.648], [1.286, 8.006, 6.0], [0.063, 1.967, 10.938], [2.108, 3.751, 10.528], [4.82, 10.1, 6.035], [6.773, 6.34, 7.433], [6.048, 3.054, 12.017], [10.108, 7.6, 9.711], [9.26, 3.594, 5.949], [5.319, 1.043, 6.525], [2.924, 2.884, 9.414], [5.152, 6.238, 11.569], [3.155, 9.828, 11.551], [9.29, 6.03, 7.631], [9.034, 8.709, 5.922], [0.013, 8.662, 5.272], [8.076, 6.075, 6.549], [2.578, 8.879, 5.612], [1.52, 6.485, 5.523], [8.101, 0.973, 6.025], [4.362, 0.201, 12.103], [0.708, 5.756, 12.762], [9.197, 7.452, 11.048], [7.045, 6.179, 14.238], [3.565, 8.89, 8.041], [4.25, 2.17, 6.129], [2.203, 9.21, 12.718], [7.758, 0.662, 12.518], [6.996, 5.75, 23.557], [0.126, 10.379, 14.201], [4.284, 5.987, 23.657], [4.704, 9.576, 19.872], [5.634, 4.196, 15.639], [3.468, 9.968, 21.482], [10.114, 3.364, 18.974], [4.401, 2.084, 23.696], [8.308, 0.635, 23.699], [3.265, 3.361, 15.634], [5.262, 5.782, 17.756], [9.098, 7.326, 19.954], [3.299, 4.436, 18.055], [7.066, 7.677, 22.87], [1.502, 3.943, 22.088], [5.362, 7.7, 24.09], [10.582, 3.867, 23.676], [1.123, 0.617, 20.053], [0.964, 4.718, 16.626], [5.741, 2.037, 18.944], [4.27, 7.222, 13.836], [9.63, 1.621, 19.798], [8.427, 1.617, 21.351], [0.873, 10.212, 16.993], [9.658, 9.457, 23.492], [2.36, 4.446, 20.29], [4.263, 5.537, 19.713], [7.812, 4.204, 20.696], [9.498, 9.542, 17.049], [8.124, 8.435, 24.263], [8.411, 6.56, 21.726], [9.274, 5.487, 23.25], [5.791, 2.334, 22.263], [2.041, 0.464, 18.353], [2.815, 2.493, 22.614], [4.994, 5.774, 21.842], [3.973, 0.872, 18.887], [2.43, 5.399, 23.094], [3.079, 0.376, 23.856], [8.583, 9.39, 21.781], [6.486, 4.255, 22.108], [2.77, 0.637, 14.552], [0.662, 2.519, 14.978], [1.834, 6.686, 18.166], [10.357, 7.147, 23.736], [4.274, 9.314, 23.326], [6.051, 7.997, 14.124], [1.224, 6.851, 16.016], [4.731, 4.034, 24.171], [5.592, 0.394, 23.816], [8.119, 3.674, 23.155], [5.789, 1.342, 16.9], [2.746, 7.004, 20.601], [8.294, 4.459, 18.819], [6.143, 0.561, 20.199], [9.485, 2.179, 23.033], [10.065, 6.685, 12.15], [0.306, 0.729, 23.644], [7.651, 2.506, 18.654], [6.5, 7.5, 17.968], [6.928, 0.494, 22.19], [1.154, 4.632, 18.673], [9.347, 10.672, 18.647], [2.977, 7.727, 23.552], [1.788, 0.597, 22.123], [6.618, 8.112, 16.048], [1.394, 7.204, 22.345], [5.899, 9.148, 21.923], [0.387, 2.299, 21.534], [0.212, 5.556, 21.701], [0.936, 9.173, 22.459], [5.728, 9.477, 17.939], [6.19, 4.752, 9.872], [5.544, 10.068, 14.843], [6.58, 8.818, 12.426], [2.784, 9.059, 18.917], [3.838, 5.992, 12.681], [1.755, 9.857, 14.31], [8.064, 3.505, 14.52], [9.949, 5.784, 19.003], [4.88, 1.859, 13.522], [9.422, 1.804, 13.478], [7.98, 10.477, 16.056], [0.78, 5.922, 14.33], [6.281, 10.29, 16.38], [7.428, 6.26, 19.267], [4.197, 4.87, 16.593], [3.355, 6.063, 15.904], [7.243, 4.779, 15.243], [5.276, 3.808, 19.891], [2.1, 8.488, 15.325], [5.099, 7.581, 19.549], [1.641, 3.169, 16.108], [7.876, 5.133, 16.792], [3.973, 4.516, 13.299], [0.507, 8.055, 20.077], [1.641, 2.396, 17.678], [2.163, 6.131, 12.103]]}, "run_times": ["melt and quench of 2 cells with the learned potential PET-MAD, 64 runs (170 atoms): 3,049 to 9,246 s each on 4 vCPUs (AMD EPYC).", "r²SCAN relaxation, 128 runs (170 atoms): 120 to 1,245 s each on 16 vCPUs (AMD EPYC, Intel Xeon).", "HSE06 single point, 4 runs (170 atoms): 857 to 1,393 s each on 16 vCPUs (AMD EPYC, Intel Xeon)."]}